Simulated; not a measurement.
{"formula": "Cs4IBr3", "space_group": "Cmmm", "property": "band gap", "method": {"name": "HSE06, without phonons or spin–orbit coupling, but for the values that name the coupling", "program": "dft"}, "notes": ["The change that spin–orbit coupling makes to the gap is from HSE06 made self-consistent with it."], "structure": {"cell": {"a": 10.378, "b": 14.681, "c": 5.19}, "sites": [["Cs", "4g", 0.2378, 0, 0], ["Cs", "4j", 0, 0.2441, 0.5], ["I", "2c", 0.5, 0, 0.5], ["Br", "2d", 0, 0, 0.5], ["Br", "4e", 0.25, 0.25, 0]], "relaxed_in": "r²SCAN+rVV10", "starting_structure": "a calculated one from the Alexandria database"}, "values": {"band_gap_eV": 5.11, "gap_type": "direct", "valence_top_at": "Γ", "conduction_bottom_at": "Γ", "least_direct_gap_eV": 5.11, "band_gap_with_spin_orbit_eV": 4.83, "least_direct_gap_with_spin_orbit_eV": 4.83}, "ground_state": {"method": "r²SCAN+rVV10", "program": "dft", "energy_above_hull_meV_per_atom": 48, "band_gap_eV": 4.51, "band_gap_with_spin_orbit_eV": 4.26, "magnetic_order": "none"}, "notes_on_the_results": {"on_the_method": {"known_error": "In our tests on ten ionic halides to which it gave 4 to 6 eV, HSE06 was 1.1 to 2.6 eV narrower than the measured band gap."}}, "run_times": {"this_property": ["HSE06 single point, 2 runs (8 atoms): 7 s (12 k-points) and 13 s (16 k-points) on 16 vCPUs (AMD EPYC).", "HSE06+SOC single point (8 atoms, 12 k-points): 23 s on 16 vCPUs (AMD EPYC).", "Together these used 11 vCPU-minutes."]}}